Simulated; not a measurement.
{"formula": "MnAu3", "space_group": "Pmmn", "property": "orbital make-up of the electronic states", "method": {"name": "r²SCAN, with Löwdin's projections of the states", "program": "our DFT code", "known_error": "In our tests on 61 crystals, our DFT code and VASP agreed within 0.05 eV on a centre and 1 point on a share nine times in ten, but another choice of orbitals often changes a share by 10 to 60% of itself, and typically moves a centre by 0.1 eV, or by 0.3 for an early metal's d and 0.7 for a metal's p."}, "notes": ["Our DFT code projects the states on free atoms' orbitals, made orthogonal by Löwdin's method, and our own script averages over energy, so counts and shares are approximate.", "A shell's centre is the mean energy of the middle 80% of its filled states, over all its element's atoms, and its marks are the means around their 10% and 90% points. Its count includes its share of the bonds, so a formally empty shell has one too.", "Energies are from the Fermi level, and states are counted down to −12 eV. A shell may have gaps between its marks, so its centre is a mean and needn't be a level. Weight in a distant band can pull a mark far out, and the centre too.", "Densities of states are of both spins, and are converged to about 5%, except beside narrow peaks and in dips. Those at the Fermi level are averaged over about 0.1 eV, so beside a steep edge they take in its tail.", "These states are calculated without spin–orbit coupling, which would split Au 5d.", "The remaining notes are on the crystal's structure and ground state.", "A non-collinear magnetic order, of which none was calculated, may be lower.", "r²SCAN can give a metal moments that are too large, or that the real one lacks, and can choose the wrong order."], "caution": "Some of these results are doubtful; see the notes after them.", "structure": {"origin_choice": 2, "cell": {"a": 4.763, "b": 5.701, "c": 4.997}, "sites": [["Mn", "2a", 0.25, 0.25, 0.1601], ["Au", "2b", 0.25, 0.75, 0.1544], ["Au", "4e", 0.25, 0.0001, 0.6643]], "relaxed_in": "r²SCAN", "starting_structure": "a calculated one from the Open Quantum Materials Database"}, "values": {"filled_shells": {"Mn 3d": {"electrons_per_atom": 5.4, "centre_eV": -3.5, "lower_mark_eV": -5.6, "upper_mark_eV": -2.0}, "Au 5d": {"electrons_per_atom": 9.7, "centre_eV": -4.68, "lower_mark_eV": -6.5, "upper_mark_eV": -2.7}}, "states_at_the_fermi_level_per_eV_per_atom": 0.36, "mean_states_per_eV_per_atom_in_ranges_from_the_fermi_level": {"−1.5 to 0 eV": 0.31, "−0.3 to 0 eV": 0.39, "0 to 0.3 eV": 0.34, "0 to 1.5 eV": 0.35}, "shares_at_the_fermi_level_percent": {"Mn 3d": 23, "Au 5d": 16, "the rest": 61}, "states_at_the_fermi_level_per_eV_per_atom_of_its_element": {"Mn 3d": 0.33, "Au 5d": 0.079}}, "ground_state": {"method": "r²SCAN", "program": "our DFT code", "energy_above_hull_meV_per_atom": 9, "magnetic_order": "ferromagnetic"}, "notes_on_the_results": {"notes": ["Within 1.5 eV of the Fermi level the density of states, per eV and atom and averaged over about 0.1 eV, is highest (0.50) at the upper end of that range. Within 1.5 eV of the Fermi level it is lowest (0.26) at −0.75 eV.", "The rest of the states lies in shells that aren't named, such as most elements' outer s, or in no orbital, as between the atoms. At the Fermi level it is so large that the named shells are a poor description. Most metals' empty p shells aren't projected on, so their neighbours' counts and shares take in part of that weight."]}, "run_times": {"this_property": ["Our DFT code, r²SCAN single point with density of states (8 atoms, 336 k-points, 2,184-point k-mesh for the density of states, spin-polarised): 56 s on 16 vCPUs (AMD EPYC)."]}}